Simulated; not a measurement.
{"formula": "PbCuTe2O7", "space_group": "Pbcm", "property": "effective masses", "method": {"name": "r²SCAN without spin–orbit coupling or phonons, as the bare bands' conductivity masses, averaged over each edge's carriers at 300 K", "program": "The DFT code and BoltzTraP2 26.3.1", "known_error": "We have no test on magnets or on bands as narrow as its holes', whose masses depend strongly on the functional, and whose real carriers often hop as small polarons."}, "notes": ["A carrier's mass is the harmonic mean over directions.", "The distance to the next band is the least at one k-point, among the states within 0.1 eV of the edge.", "The moments are held in their order, which a real crystal may have lost at 300 K. Another order, even of nearly the same energy, can halve or double a heavy mass.", "Values are capped at 50 mₑ. A heavier mass is only rough, and the interpolation's noise can make it far too light.", "The remaining notes are on the crystal's structure and ground state.", "r²SCAN can choose the wrong magnetic order, or give one to a crystal that really has none."], "caution": "Some of these results are doubtful; see the notes after them.", "values": {"electron_mass_mₑ": 1.6, "electron_masses_by_direction_mₑ": {"along c": 0.98, "along a": 1.2, "along b": 18}, "electron_density_of_states_mass_mₑ": 2.1, "effective_density_of_conduction_states_at_300_K_per_cm3": 7.9e+19, "distance_to_the_next_conduction_band_of_its_spin_eV": 0.0, "hole_mass_mₑ": 4.4, "hole_masses_by_direction_mₑ": {"along a": 1.6, "along c": 13, "along b": "over 50"}, "hole_density_of_states_mass_mₑ": 7.0, "effective_density_of_valence_states_at_300_K_per_cm3": 4.6e+20, "distance_to_the_next_valence_band_of_its_spin_eV": 0.0}, "structure": {"cell": {"a": 7.205, "b": 15.214, "c": 5.472}, "sites": [["Pb", "4d", 0.2199, 0.0354, 0.25], ["Cu", "4d", 0.2562, 0.6121, 0.25], ["Te", "4d", -0.0009, 0.8283, 0.25], ["Te", "4d", 0.4935, 0.3256, 0.25], ["O", "4c", 0.1088, 0.25, 0], ["O", "4d", 0.2386, 0.3878, 0.25], ["O", "4d", 0.2316, 0.7697, 0.25], ["O", "8e", 0.0716, 0.589, 0.502], ["O", "8e", 0.4474, 0.5986, 0.0056]], "relaxed_in": "r²SCAN", "starting_structure": "a measured one from the Crystallography Open Database"}, "ground_state": {"method": "r²SCAN", "program": "dft", "energy_above_hull_meV_per_atom": 0, "magnetic_order": "antiferromagnetic"}, "notes_on_the_results": {"notes": ["Holes: 1.64 mₑ along a, 13.1 along c and 1300 along b, with a harmonic mean of 4.37. Their density-of-states mass, with all bands and valleys, is 7.00 mₑ. Two bands of one spin meet at the edge, to within 5 meV.", "The gap of these bands, 1.59 eV, is well under HSE06's, 3.49, but HSE06 can overstate the gaps of such compounds, so either may be the nearer.", "The magnetic cell is twice as large as the crystal's primitive cell. That folds the bands, so the next band can be the same one, brought from another wavevector.", "The remaining notes are on the crystal's structure and ground state.", "Without a U, the gap in r²SCAN of a compound with moments on an open d shell can be several times too narrow."]}, "run_times": {"this_property": ["r²SCAN single point with band energies, 11 runs (88 atoms, 32 k-points, spin-polarised): from 90 s (bands at 1 k-point) to 11 min (bands at 140 k-points) on 16 vCPUs (AMD EPYC), summing to 79 min.", "BoltzTraP2, band interpolation and Boltzmann transport (88 atoms, 24 bands, 373 irreducible k-points): 4 s on 4 vCPUs (AMD EPYC).", "Together these used 21 vCPU-hours."]}}